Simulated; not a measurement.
{"formula": "K2TlPaF8", "space_group": "I-4m2", "property": "electric field gradients and quadrupole couplings", "method": {"name": "r²SCAN", "program": "dft", "known_error": "In our tests on 74 crystals, 83 quadrupole couplings of various elements lay typically 10% from the measured ones, and within 25% four times in five, though small ones can be far off."}, "notes": ["The gradients are for atoms at rest. Vzz is the tensor's principal value of largest size. A coupling is the size of eQVzz/h, for the isotope's tabulated quadrupole moment Q (Stone, IAEA, INDC(NDS)-0833, 2021). A site's number counts its element's sites in the structure's order. The gradients are calculated with harder PAW data than usual, which can change the gradients at elements other than Pa by about a tenth.", "Spin–orbit coupling is left out, which can move the gradients at and beside Tl and Pa. In our tests it moved some heavy elements' by next to nothing, and Bi's in Bi₂Se₃ by over half.", "The remaining notes are on the crystal's structure and ground state.", "Few compounds of Pa have been made, so a missing competing phase is likelier than usual.", "Where empty 5f levels set the gap, that in r²SCAN can be far narrower than a hybrid functional's, and we haven't tested it against measurement.", "With spin–orbit coupling a gap in r²SCAN is usually too narrow, so it needn't be nearer the real one than the gap without."], "structure": {"cell": {"a": 5.959, "c": 12.144}, "sites": [["K", "2a", 0, 0, 0], ["K", "2c", 0, 0.5, 0.25], ["Tl", "2b", 0, 0, 0.5], ["Pa", "2d", 0, 0.5, 0.75], ["F", "16j", 0.2123, 0.2824, 0.8553]], "relaxed_in": "r²SCAN", "starting_structure": "a calculated one from the Alexandria database"}, "values": {"sites": {"K1": {"Vzz_1e21_V_per_m2": -1.33, "asymmetry": 0.0, "isotope": "39K", "quadrupole_coupling_size_MHz": 1.94, "highest_NQR_line_MHz": 0.969}, "K2": {"Vzz_1e21_V_per_m2": 1.97, "asymmetry": 0.0, "isotope": "39K", "quadrupole_coupling_size_MHz": 2.87, "highest_NQR_line_MHz": 1.44}, "Tl": {"Vzz_1e21_V_per_m2": -3.85, "asymmetry": 0.0}, "Pa": {"Vzz_1e21_V_per_m2": 0.78, "asymmetry": 0.0, "Vzz_axis": "along c"}, "F": {"Vzz_1e21_V_per_m2": 4.88, "asymmetry": 0.17}}}, "ground_state": {"method": "r²SCAN", "program": "dft", "energy_above_hull_meV_per_atom": 6, "magnetic_order": "none"}, "run_times": {"this_property": ["r²SCAN single point with electric field gradients (12 atoms, 200 k-points, 800 eV cutoff): 31 s on 4 vCPUs (AMD EPYC)."]}}